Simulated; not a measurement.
{"formula": "CaRuO3", "space_group": "Pnma", "property": "relaxed structure and formation energy", "method": {"name": "r²SCAN", "program": "dft", "known_error": "On oxides and halides in our tests, it missed measured formation enthalpies by 0.07 eV per atom and volumes by 1% on average. Its competing phases and elements may have used any of our builds. Put on one zero, their energies agreed within 0.13 meV per atom in nine of ten, but about one magnetic run in fifty ended in another state."}, "notes": ["A learned potential took the relaxation's first steps, and DFT finished it. No distortion of lower symmetry was looked for, except any that an order of spins or orbitals brings, so the crystal may be unstable against one.", "The hull is built from a list of measured and predicted phases of these elements, in the same method. Most of those were relaxed by a learned potential and then loosely by DFT, which in a few left the potential's cell as it was.", "In our tests the cohesive energies of 22 transition metals missed by 0.4 eV per atom on average, and a compound carries its elements' errors in proportion.", "The states at the Fermi level are averaged over about 0.1 eV.", "A label such as O1 counts that element's sites, in the structure's order.", "The formation energy is relative to fcc Ca, hcp Ru and O₂ molecules.", "Without a U, r²SCAN can turn an insulating oxide or halide with moments into a metal.", "The calculation leaves out spin–orbit coupling, which is strong on Ru, and can change or remove the moments, and with them the order and any gap.", "r²SCAN can give a metal moments that are too large, or that the real one lacks, and can choose the wrong order."], "values": {"formation_energy_eV_per_atom": -2.075, "energy_above_hull_meV_per_atom": 0, "cohesive_energy_eV_per_atom": 5.46, "band_gap_eV": 0.0, "states_at_fermi_level_per_eV_per_atom": 0.37, "unenhanced_sommerfeld_coefficient_mJ_per_K2_per_mol_of_atoms": 0.87, "density_g_per_cm3": 5.54, "volume_Å3_per_atom": 11.33, "magnetic_order": "ferromagnetic", "kind_of_order_is_decided_in_this_method": true, "net_moment_μB_per_formula_unit": 2.0, "dimensions_of_bonding": 3, "is_polar": false, "nearest_neighbours_Å": {"Ru–O": 1.99, "Ca–O": 2.29}, "neighbours": {"Ca": "8 O at 2.29 to 2.67 Å [1 more O at 3.13 Å]", "Ru": "6 O (4 at 1.99 and 2 at 2.00 Å) [RuO₆ octahedron]", "O1": "2 Ru at 1.99 Å (149° apart) and 2 Ca at 2.29 and 2.37 Å", "O2": "2 Ru at 1.99 and 2.00 Å (149° apart) and 3 Ca (1 at 2.33, 1 at 2.54 and 1 at 2.67 Å)"}, "shortest_distances_of_other_pairs_Å": {"Ca–Ru": 3.1, "Ca–Ca": 3.73, "Ru–Ru": 3.83}, "lowest_mixture_of_other_formulas": [{"formula": "Ca3Ru2O7", "space_group": "Cmc2_1", "share_of_atoms": 0.8, "formation_energy_eV_per_atom": -2.258, "structure_is_from": "the Materials Project"}, {"formula": "RuO2", "space_group": "P4_2/mnm", "share_of_atoms": 0.2, "formation_energy_eV_per_atom": -1.193, "structure_is_from": "the Materials Project"}], "energy_above_that_mixture_meV_per_atom": -30}, "measured": ["Measured at an unlisted temperature: a = 5.531 Å, b = 7.646 Å and c = 5.341 Å (Journal of Solid State Chemistry 177, 146, 2004; COD 1533864). The relaxed volume is 0.3% larger. In the measured cell, the relaxed fractional coordinates put every atom within 0.04 Å of its measured place.", "Measurements find no magnetic order, down to millikelvin temperatures (quoted by Bradarić et al., arXiv:1712.04471, 2017).", "The measured Weiss temperature is −168.5 K, from a modified Curie–Weiss fit, on a polycrystal (Kaur and Mukherjee, arXiv:2208.01282, 2022).", "The measured Sommerfeld coefficient is 73 mJ/K² per mole of formula units, from the specific heat (quoted by Schneider et al., arXiv:1312.3809, 2013).", "Measured: Sommerfeld coefficient 14.6 mJ/(K² mol of atoms) (from the specific heat).", "Measured: Sommerfeld coefficient 16.8 mJ/(K²·mol of atoms) (polycrystal, specific heat).", "Measured: volume 11.29 Å³/atom (diffraction)."], "structure": {"cell": {"a": 5.548, "b": 7.655, "c": 5.337}, "sites": [["Ca", "4c", 0.0599, 0.25, 0.4836], ["Ru", "4a", 0, 0, 0], ["O", "4c", 0.4734, 0.25, 0.5963], ["O", "8d", 0.2023, 0.5481, 0.6975]], "relaxed_in": "r²SCAN", "before_relaxation": {"source": "a measured one from the Crystallography Open Database", "space_group": "Pnma", "cell": {"a": 5.531, "b": 7.646, "c": 5.341}, "sites": [["Ca", "4c", 0.0557, 0.25, 0.4875], ["Ru", "4a", 0, 0, 0], ["O", "4c", 0.4782, 0.25, 0.5939], ["O", "8d", 0.202, 0.5486, 0.698]]}}, "notes_on_the_results": {"notes": ["Through its 8 O, Ca shares faces with 2 Ru, edges with 4 Ca and 4 Ru, and corners with 6 Ca and 2 Ru. Through its 6 O, Ru shares faces with 2 Ca, edges with 4 Ca, and corners with 2 Ca and 6 Ru (Ru–O–Ru 149°).", "Learned potentials relaxed some other structures of this formula and put them higher, and DFT didn't calculate them. The nearest are in space groups I4/mcm, Pm-3m and P6_3/mmc, and are estimated to lie about 60, 145 and 180 meV per atom higher.", "The relaxed crystal is itself among the listed phases, one from the Materials Project, and the Materials Project or the COD lists a sample in its space group."]}, "run_times": {"relaxation_and_ground_state": ["r²SCAN single point, 19 runs: from 9 s (20 atoms, 120 k-points, light settings) to 4.5 min (40 atoms, 54 k-points, spin-polarised, light settings) on 4 vCPUs, summing to 26 min.", "r²SCAN single point, 7 runs (spin-polarised): from 6 s (20 atoms, 144 k-points, light settings) to 77 s (40 atoms, 60 k-points, light settings) on 16 vCPUs, summing to 3.6 min.", "r²SCAN single point (40 atoms, 224 k-points, spin-polarised): 5 s on one H100 GPU.", "r²SCAN relaxation (20 atoms, 200 k-points, spin-polarised, 6 steps): 74 s on 4 vCPUs (Intel Xeon 6975P-C).", "r²SCAN relaxation, 2 runs (spin-polarised): 42 s (20 atoms, 392 k-points, 4 steps) and 1.8 min (40 atoms, 96 k-points, 6 steps) on 16 vCPUs.", "r²SCAN relaxation, 3 runs (spin-polarised, 5 steps): from 4 s (20 atoms, 180 k-points) to 6 s (40 atoms, 96 k-points) on one H100 GPU, summing to 16 s.", "r²SCAN single point with band energies, 2 runs (20 atoms, 448 k-points, spin-polarised): 32 s (bands at 4 k-points) and 56 s (bands at 172 k-points) on 16 vCPUs (Intel Xeon).", "Together these used 3.8 vCPU-hours and 21 s of an H100."]}}